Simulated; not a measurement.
{"formula": "Hf2MnAl", "space_group": "P4/mmm", "property": "relaxed structure and formation energy", "method": {"name": "r²SCAN", "program": "dft", "known_error": "On alloys and other crystals with few anions or none in our tests, it missed measured formation enthalpies by 0.05 eV per atom and volumes by 1.5% on average. Its competing phases and elements may have used any of our builds. Put on one zero, their energies agreed within 0.13 meV per atom in nine of ten, but about one magnetic run in fifty ended in another state."}, "notes": ["A learned potential took the relaxation's first steps, and DFT finished it. No distortion of lower symmetry was looked for, except any that an order of spins or orbitals brings, so the crystal may be unstable against one.", "The values with spin–orbit coupling rest on a further run, with no atom moved. All the others leave it out.", "The hull is built from a list of measured and predicted phases of these elements, in the same method. Most of those were relaxed by a learned potential and then loosely by DFT, which in a few left the potential's cell as it was.", "In our tests the cohesive energies of 22 transition metals missed by 0.4 eV per atom on average, and a compound carries its elements' errors in proportion.", "The states at the Fermi level are averaged over about 0.1 eV.", "The formation energy is relative to hcp Hf, antiferromagnetic δ-Mn (lower in r²SCAN than its usual form) and fcc Al.", "Our list of phases has no other structure of this formula, so none was compared."], "values": {"formation_energy_eV_per_atom": -0.242, "energy_above_hull_meV_per_atom": 90, "cohesive_energy_eV_per_atom": 5.13, "band_gap_eV": 0.0, "states_at_fermi_level_per_eV_per_atom": 0.22, "unenhanced_sommerfeld_coefficient_mJ_per_K2_per_mol_of_atoms": 0.52, "density_g_per_cm3": 10.69, "volume_Å3_per_atom": 17.04, "magnetic_order": "none", "formation_energy_with_spin_orbit_eV_per_atom": -0.248, "band_gap_with_spin_orbit_eV": 0.0, "states_at_fermi_level_with_spin_orbit_per_eV_per_atom": 0.22, "dimensions_of_bonding": 3, "is_polar": false, "nearest_neighbours_Å": {"Hf–Mn": 2.73, "Hf–Al": 2.89}, "neighbours": {"Hf": "4 Mn at 2.73 Å, 4 Al at 2.89 Å and 6 Hf (1 at 3.00, 4 at 3.23 and 1 at 3.52 Å)", "Mn": "8 Hf at 2.73 Å, 4 Mn at 3.23 Å and 2 Al at 3.26 Å", "Al": "8 Hf at 2.89 Å, 4 Al at 3.23 Å and 2 Mn at 3.26 Å"}, "lowest_mixture_of_other_formulas": [{"formula": "Hf4Al3", "space_group": "P6/mmm", "share_of_atoms": 0.583, "formation_energy_eV_per_atom": -0.446, "structure_is_from": "the Materials Project"}, {"formula": "HfMn2", "space_group": "P6_3/mmc", "share_of_atoms": 0.375, "formation_energy_eV_per_atom": -0.192, "structure_is_from": "the Materials Project"}, {"formula": "Hf", "share_of_atoms": 0.042}], "energy_above_that_mixture_meV_per_atom": 90}, "structure": {"cell": {"a": 3.234, "c": 6.517}, "sites": [["Hf", "2g", 0, 0, 0.2298], ["Mn", "1c", 0.5, 0.5, 0], ["Al", "1d", 0.5, 0.5, 0.5]], "relaxed_in": "r²SCAN", "before_relaxation": {"source": "a calculated one from the Alexandria database", "space_group": "P4/mmm", "cell": {"a": 3.237, "c": 6.595}, "sites": [["Hf", "2g", 0, 0, 0.2285], ["Mn", "1c", 0.5, 0.5, 0], ["Al", "1d", 0.5, 0.5, 0.5]]}}, "notes_on_the_results": {"notes": ["No lower state came from starting with parallel or opposed spins.", "It has no gap, as the valence and conduction bands overlap, by at least 0.65 eV.", "With spin–orbit coupling it has no gap, as the valence and conduction bands overlap by at least 0.52 eV. Without it there is none, as they overlap by at least 0.65 eV. The two overlaps come from different k-points, so a change in them needn't all be the coupling's."]}, "run_times": {"relaxation_and_ground_state": ["The learned potential PET-OMat, first guess at the structure, which DFT may not use (4 atoms): 7 s on 4 vCPUs (AMD EPYC).", "r²SCAN single point, 15 runs: from 5 s (4 atoms, 720 k-points, light settings) to 35 s (8 atoms, 360 k-points, spin-polarised, light settings) on 4 vCPUs (AMD EPYC), summing to 4.1 min.", "r²SCAN single point (16 atoms, 180 k-points, spin-polarised, light settings): 20 s on 16 vCPUs (AMD EPYC).", "r²SCAN relaxation, 3 runs (4 atoms): from 12 s (512 k-points, 5 steps) to 38 s (486 k-points, spin-polarised, 13 steps) on 4 vCPUs (AMD EPYC), summing to 84 s.", "r²SCAN relaxation (4 atoms, 3,072 k-points, 5 steps): 11 s on 16 vCPUs (AMD EPYC).", "r²SCAN single point (4 atoms, 512 k-points, spin-polarised, light settings): 18 s on 4 vCPUs (AMD EPYC).", "r²SCAN single point with band energies, 3 runs (4 atoms, 648 k-points): from 7 s (bands at 17 k-points) to 11 s (bands at 269 k-points) on 4 vCPUs (AMD EPYC), summing to 26 s.", "r²SCAN single point with band energies (4 atoms, 648 k-points, bands at 880 k-points): 8 s on 16 vCPUs (AMD EPYC).", "r²SCAN single point with density of states (4 atoms, 2,000 k-points): 17 s on 4 vCPUs (AMD EPYC).", "r²SCAN+SOC single point with density of states (4 atoms, 2,000 k-points): 21 s on 16 vCPUs (AMD EPYC).", "r²SCAN+SOC single point with band energies (4 atoms, 2,000 k-points, bands at 11 k-points): 12 s on 16 vCPUs (AMD EPYC).", "Together these used 46 vCPU-minutes."]}}